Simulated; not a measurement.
{"formula": "YMg4Ag2", "space_group": "P4_2/mnm", "property": "plasma frequency and Fermi velocity", "method": {"name": "r²SCAN", "program": "The DFT code and BoltzTraP2 26.3.1", "known_error": "In our tests on 28 metals, its plasma frequencies missed the measured ones by 13% in the median and were mostly too high, most of all in the magnets Fe and FeSn, at 1.7 and 2.6 times the measured."}, "notes": ["BoltzTraP2 interpolated the bands from 1170 irreducible k-points. The sums over the Fermi surface are at 300 K, without spin–orbit coupling. The plasma frequency is Drude's, unscreened. All electrons are taken to have one mean free path λ, which isn't calculated. Correlations that make electrons heavier are left out."], "values": {"plasma_frequency_eV": 4.82, "rms_fermi_velocity_1e5_m_per_s": 5.98, "resistivity_times_mean_free_path_1e-16_ohm_m2": 13.6, "lowest_plasma_frequency_eV": 4.39, "highest_plasma_frequency_eV": 5.58, "resistivity_times_mean_free_path_along_best_axis_1e-16_ohm_m2": 10.4, "resistivity_times_mean_free_path_along_worst_axis_1e-16_ohm_m2": 16.1}, "structure": {"cell": {"a": 8.261, "c": 4.497}, "sites": [["Y", "2a", 0, 0, 0], ["Mg", "8i", 0.1614, 0.5898, 0], ["Ag", "4f", 0.2807, 0.2807, 0]], "relaxed_in": "r²SCAN", "starting_structure": "a calculated one from the Alexandria database"}, "ground_state": {"method": "r²SCAN", "program": "dft", "energy_above_hull_meV_per_atom": 31, "magnetic_order": "none"}, "notes_on_the_results": {"notes": ["The plasma frequency is 4.39 eV in the ab plane and 5.58 along c, with a root mean square of 4.82. On their own k-mesh, these sums have 0.54 states per eV and atom at the Fermi level.", "The resistivity times λ is 16.1 × 10⁻¹⁶ Ω m² in the ab plane and 10.4 along c, with a harmonic mean of 13.6."]}, "run_times": {"this_property": ["r²SCAN single point with band energies, 10 runs (14 atoms, 160 k-points): from 8 s (bands at 36 k-points) to 29 s (bands at 585 k-points) on 16 vCPUs (AMD EPYC), summing to 3.3 min.", "BoltzTraP2, band interpolation and Boltzmann transport, 5 runs (14 atoms, 9 bands): from 5 s (36 irreducible k-points) to 16 s (1,170 irreducible k-points) on 4 vCPUs (AMD EPYC), summing to 49 s.", "Together these used 56 vCPU-minutes."]}}